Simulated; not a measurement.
{"formula": "Nb4Cr2C3P3", "space_group": "C2/c", "property": "relaxed structure and formation energy", "method": {"name": "r²SCAN", "program": "dft", "known_error": "On magnetic metals in our tests, it missed measured formation enthalpies by 0.08 eV per atom and volumes by 2% on average. Its competing phases and elements may have used any of our builds. Put on one zero, their energies agreed within 0.13 meV per atom in nine of ten, but about one magnetic run in fifty ended in another state."}, "notes": ["A learned potential took the relaxation's first steps, and DFT finished it. No distortion of lower symmetry was looked for, except any that an order of spins or orbitals brings, so the crystal may be unstable against one.", "The hull is built from a list of measured and predicted phases of these elements, in the same method. Most of those were relaxed by a learned potential and then loosely by DFT, which in a few left the potential's cell as it was.", "In our tests the cohesive energies of 22 transition metals missed by 0.4 eV per atom on average, and a compound carries its elements' errors in proportion.", "The states at the Fermi level are averaged over about 0.1 eV.", "A label such as Nb1 counts that element's sites, in the structure's order.", "Our list of phases has no other structure of this formula, so none was compared.", "r²SCAN puts the magnetic metals Cr, Fe and Co too low in energy beside many of their compounds, so one that has been made can seem unstable, most of all where that element is among its competing phases. In our tests, the formation energies of CoSb, Co₂P, Zr₂Co, HfCo₂, FeGe, FeSi and Cr₃Si lay about 0.1 to 0.2 eV per atom above measured ones, but those of Pt's alloys with Cr or Fe (CrPt₃, FePt, FePt₃ and Fe₃Pt) lay about as far below.", "r²SCAN can give a metal moments that are too large, or that the real one lacks, and can choose the wrong order."], "values": {"formation_energy_eV_per_atom": -0.64, "energy_above_hull_meV_per_atom": 65, "cohesive_energy_eV_per_atom": 6.11, "band_gap_eV": 0.0, "states_at_fermi_level_per_eV_per_atom": 0.38, "unenhanced_sommerfeld_coefficient_mJ_per_K2_per_mol_of_atoms": 0.9, "density_g_per_cm3": 6.49, "volume_Å3_per_atom": 12.88, "magnetic_order": "ferromagnetic", "kind_of_order_is_decided_in_this_method": true, "net_moment_μB_per_formula_unit": 4.35, "dimensions_of_bonding": 3, "is_polar": false, "nearest_neighbours_Å": {"Cr–C": 2.15, "Nb–C": 2.18, "Cr–P": 2.42}, "neighbours": {"Nb1 and Nb2": "3 C at 2.18 to 2.25 Å, 3 P at 2.54 to 2.59 Å, 4 Cr at 2.94 to 3.26 Å and 6 Nb at 2.99 to 3.40 Å [NbC₃P₃ octahedron, angles 81 to 95°]", "Cr": "3 C (2 at 2.15 and 1 at 2.20 Å), 3 P (1 at 2.42 and 2 at 2.45 Å), 1 Cr at 2.92 Å and 8 Nb at 2.94 to 3.26 Å [CrC₃P₃ octahedron, angles 75 to 95°]", "C1": "4 Nb at 2.18 Å and 2 Cr at 2.20 Å", "C2": "2 Cr at 2.15 Å and 4 Nb (2 at 2.18 and 2 at 2.25 Å)", "P1 and P2": "2 Cr at 2.42 to 2.45 Å and 4 Nb at 2.54 to 2.59 Å"}, "lowest_mixture_of_other_formulas": [{"formula": "Nb6C5", "space_group": "P3_112", "share_of_atoms": 0.382, "formation_energy_eV_per_atom": -0.702, "structure_is_by_analogy": true}, {"formula": "CrP", "space_group": "Pnma", "share_of_atoms": 0.333, "formation_energy_eV_per_atom": -0.571, "structure_is_from": "the Materials Project"}, {"formula": "Nb3CP2", "space_group": "P6_3/mmc", "share_of_atoms": 0.25, "formation_energy_eV_per_atom": -0.986, "structure_is_from": "our own calculations"}, {"formula": "C", "share_of_atoms": 0.035}], "energy_above_that_mixture_meV_per_atom": 65}, "structure": {"cell": {"a": 9.681, "b": 5.588, "c": 11.882, "beta": 105.88}, "sites": [["Nb", "8f", 0.1172, 0.09, 0.1016], ["Nb", "8f", 0.219, 0.0806, 0.3986], ["Cr", "8f", 0.0483, 0.4175, 0.9004], ["C", "4c", 0.25, 0.25, 0], ["C", "8f", 0.0817, 0.2556, 0.4999], ["P", "4e", 0, 0.894, 0.25], ["P", "8f", 0.1542, 0.429, 0.2495]], "relaxed_in": "r²SCAN", "before_relaxation": {"source": "a calculated one from the Open Quantum Materials Database", "space_group": "C2/c", "cell": {"a": 9.553, "b": 5.508, "c": 11.913, "beta": 105.37}, "sites": [["Nb", "8f", 0.118, 0.0848, 0.1042], ["Nb", "8f", 0.216, 0.0813, 0.3959], ["Cr", "8f", 0.0531, 0.4179, 0.9139], ["C", "4c", 0.25, 0.25, 0], ["C", "8f", 0.0814, 0.2565, 0.5], ["P", "4e", 0, 0.8697, 0.25], ["P", "8f", 0.1438, 0.4389, 0.2494]]}}, "notes_on_the_results": {"notes": ["Through its 3 C and 3 P, each Nb shares a face with 1 Nb, edges with 5 Nb and 4 Cr, and corners with 5 Nb (Nb–C/P–Nb 130 to 180°) and 4 Cr. Through its 3 C and 3 P, Cr shares a face with 1 Cr, edges with 8 Nb and 1 Cr, and corners with 8 Nb and 1 Cr (Cr–C–Cr 180°).", "The formation energy is relative to bcc Nb, antiferromagnetic bcc Cr, graphite and black P (measured enthalpies usually start from red P or else from white P, which lies higher)."]}, "run_times": {"relaxation_and_ground_state": ["The learned potential PET-OMat, first guess at the structure, which DFT may not use (24 atoms): 8 s on 4 vCPUs (AMD EPYC).", "r²SCAN single point (24 atoms, 32 k-points, spin-polarised): 17 s on 4 vCPUs (AMD EPYC).", "r²SCAN single point, 18 runs: from 13 s (24 atoms, 144 k-points, light settings) to 87 s (48 atoms, 80 k-points, spin-polarised, light settings) on 16 vCPUs, summing to 12 min.", "r²SCAN relaxation, 4 runs: from 28 s (24 atoms, 144 k-points, 7 steps) to 2.2 min (24 atoms, 144 k-points, spin-polarised, 5 steps) on 16 vCPUs (Intel Xeon), summing to 4.7 min.", "r²SCAN single point with band energies (24 atoms, 288 k-points, bands at 219 k-points, spin-polarised): 1.8 min on 16 vCPUs (Intel Xeon).", "Together these used 4.9 vCPU-hours."]}}